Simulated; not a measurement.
{"formula": "WPd5Au4", "space_group": "P4/mmm", "property": "Mössbauer parameters", "of": {"nucleus": "197Au"}, "method": {"name": "r²SCAN", "program": "dft", "known_error": "Those of linear gold(I) were 11 to 38% too small, and those of square-planar gold(III) up to 1.9 mm/s off, most of all where the measured one is near zero."}, "notes": ["Spin–orbit coupling is left out, which can move the gradients at and beside W and Au. In our tests it moved some heavy elements' by next to nothing, and Bi's in Bi₂Se₃ by over half."], "values": {"sites": {"Au1": {"isomer_shift_mm_per_s": null, "quadrupole_splitting_mm_per_s": 0.55, "Vzz_1e21_V_per_m2": 5.2, "asymmetry": 0, "Vzz_axis": "along c"}, "Au2": {"isomer_shift_mm_per_s": null, "quadrupole_splitting_mm_per_s": -0.07, "Vzz_1e21_V_per_m2": -0.62, "asymmetry": 0, "Vzz_axis": "along c"}}}, "structure": {"cell": {"a": 2.813, "c": 20.133}, "sites": [["W", "1a", 0, 0, 0], ["Pd", "1d", 0.5, 0.5, 0.5], ["Pd", "2h", 0.5, 0.5, 0.0928], ["Pd", "2h", 0.5, 0.5, 0.2982], ["Au", "2g", 0, 0, 0.1979], ["Au", "2g", 0, 0, 0.3993]], "relaxed_in": "r²SCAN", "starting_structure": "a calculated one from the Alexandria database"}, "ground_state": {"method": "r²SCAN", "program": "dft", "energy_above_hull_meV_per_atom": 22, "magnetic_order": "none"}, "notes_on_the_results": {"notes": ["The parameters are for atoms at rest. Velocities are for the γ ray of 77.3 keV. The splitting has the sign of eQVzz, for the ground level's tabulated quadrupole moment Q of +547 mb (Stone, IAEA, INDC(NDS)-0833, 2021). A site's number counts its element's sites in the structure's order.", "At Au1 the isomer shift comes out as +0.63 mm/s.", "At Au2 the isomer shift comes out as +0.27 mm/s.", "By Löwdin's projections in the DFT code, Au1's d orbitals hold 9.73 electrons, and dxy + dx²−y² − (dxz + dyz)/2 − dz² is 0.00, with z along the axis of Vzz; Au2's d orbitals hold 9.73 electrons, and dxy + dx²−y² − (dxz + dyz)/2 − dz² is −0.01, with z along the axis of Vzz. These counts move charge from anions to cations, so they compare only between sites with like neighbours, and to about 0.03 electron. A positive imbalance makes Vzz more positive, but uneven p orbitals, which aren't counted, often outweigh it.", "The isomer shift is against a source in Pt, from the density at the nucleus by a straight line that is fitted to the measured shifts of 12 sites. It misses those by nearly a fifth of their range, so the shift isn't given as a value."]}, "run_times": {"this_property": ["r²SCAN single point with electric field gradients (10 atoms, 2,646 k-points): 3.0 min on 4 vCPUs (Intel Xeon).", "r²SCAN single point with electric field gradients on a coarser k-mesh as a check (10 atoms, 1,156 k-points): 38 s on 4 vCPUs (Intel Xeon).", "r²SCAN single point (10 atoms, 676 k-points): 38 s on 4 vCPUs (Intel Xeon).", "Together these used 17 vCPU-minutes."]}}